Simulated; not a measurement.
{"formula": "NaBaAlF6", "space_group": "Pna2_1", "property": "orbital make-up of the electronic states", "method": {"name": "r²SCAN, with Löwdin's projections of the states", "program": "our DFT code", "known_error": "In our tests on 61 crystals, our DFT code and VASP agreed within 0.05 eV on a centre and 1 point on a share nine times in ten, but another choice of orbitals often changes a share by 10 to 60% of itself, and typically moves a centre by 0.1 eV, or by 0.3 for an early metal's d and 0.7 for a metal's p."}, "notes": ["Our DFT code projects the states on free atoms' orbitals, made orthogonal by Löwdin's method, and our own script averages over energy, so counts and shares are approximate.", "A shell's centre is the mean energy of the middle 80% of its filled states, over all its element's atoms, and its marks are the means around their 10% and 90% points. Its count includes its share of the bonds, so a formally empty shell has one too.", "What a shell has below the lowest energy that is counted, as in the 2s bands of N, O and F, is left out, so its count can be short.", "Energies are from the valence-band top, and states are counted down to −12 eV, or −17 for Ba 5p. A shell may have gaps between its marks, so its centre is a mean and needn't be a level. Weight in a distant band can pull a mark far out, and the centre too.", "The shares of the highest filled and the lowest empty state are means over any states that are degenerate with them. Those within 0.3 eV can differ, since a flatter band nearby can outweigh that state.", "The empty d shell of Ba is projected on for the shares, and not for the counts.", "The d shell of Ba is wide enough to take in part of the neighbours' states, so its weight in the filled states can be too high.", "These states are calculated without spin–orbit coupling, which would split Ba 5p.", "The remaining notes are on the crystal's structure and ground state.", "The gap of a halide in r²SCAN is typically 25 to 35% too narrow, by our tests."], "caution": "Some of these results are doubtful; see the notes after them.", "values": {"filled_shells": {"Ba 5p": {"electrons_per_atom": 5.9, "centre_eV": -8.2, "lower_mark_eV": -8.3, "upper_mark_eV": -6.7}, "Al 3p": {"electrons_per_atom": 0.5, "centre_eV": -2.62, "lower_mark_eV": -3.5, "upper_mark_eV": -1.8}, "F 2p": {"electrons_per_atom": 5.8, "centre_eV": -1.3, "lower_mark_eV": -3.0, "upper_mark_eV": -0.2}}, "shares_within_0.3_eV_of_the_valence_band_top_percent": {"F 2p": 98, "Ba 5d": 1, "the rest": 1}, "shares_within_0.3_eV_of_the_conduction_band_bottom_percent": {"Ba 5d": 5, "F 2p": 2, "Al 3p": 1, "the rest": 92}, "shares_of_the_highest_filled_state_percent": {"F 2p": 99, "the rest": 1}, "shares_of_the_lowest_empty_state_percent": {"Ba 5d": 4, "the rest": 96}}, "structure": {"cell": {"a": 18.581, "b": 5.417, "c": 9.885}, "sites": [["Na", "4a", 0.0669, 0.2352, 0], ["Na", "4a", 0.1855, 0.742, 0.1007], ["Ba", "4a", 0.1102, 0.7406, 0.7346], ["Ba", "4a", 0.139, 0.2342, 0.3664], ["Al", "4a", 0.0076, 0.7277, 0.1253], ["Al", "4a", 0.2429, 0.2537, 0.9747], ["F", "4a", 0.0309, 0.0129, 0.5341], ["F", "4a", 0.0371, 0.4498, 0.2111], ["F", "4a", 0.054, 0.2157, 0.7632], ["F", "4a", 0.0578, 0.4677, 0.5394], ["F", "4a", 0.0697, 0.6613, 0.9876], ["F", "4a", 0.0764, 0.9241, 0.1924], ["F", "4a", 0.1759, 0.0509, 0.9076], ["F", "4a", 0.1803, 0.3148, 0.1126], ["F", "4a", 0.1946, 0.7035, 0.3375], ["F", "4a", 0.1938, 0.9591, 0.5604], ["F", "4a", 0.2112, 0.5272, 0.888], ["F", "4a", 0.217, 0.4991, 0.5663]], "relaxed_in": "r²SCAN", "starting_structure": "a measured one from the Crystallography Open Database"}, "ground_state": {"method": "r²SCAN", "program": "our DFT code", "energy_above_hull_meV_per_atom": 2, "magnetic_order": "none"}, "notes_on_the_results": {"notes": ["The highest energy at which Ba 5p holds most of the states is −8.07 eV, and the next band begins 3.95 eV above that.", "The rest of the states lies in shells that aren't named, such as most elements' outer s, or in no orbital, as between the atoms. At the conduction-band bottom it is so large that the named shells are a poor description. Most metals' empty p shells aren't projected on, so their neighbours' counts and shares take in part of that weight."]}, "run_times": {"this_property": ["Our DFT code, r²SCAN single point with density of states, 2 runs (72 atoms, 45 k-points, 180-point k-mesh for the density of states): 8.6 to 11 min each on 16 vCPUs.", "Of these, the runs added for the analysis of the shells (methods run: r²SCAN) used 2.9 vCPU-hours.", "Of these, the runs added for the analysis of the band edges (methods run: r²SCAN) used 2.3 vCPU-hours.", "A calculation may also rest on runs that weren't added for it."]}}